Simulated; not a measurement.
{"formula": "RbGeCl3", "space_group": "P2_1/m", "property": "orbital make-up of the electronic states", "method": {"name": "r²SCAN+rVV10, with Löwdin's projections of the states", "program": "our DFT code", "known_error": "In our tests on 61 crystals, our DFT code and VASP agreed within 0.05 eV on a centre and 1 point on a share nine times in ten, but another choice of orbitals often changes a share by 10 to 60% of itself, and typically moves a centre by 0.1 eV, or by 0.3 for an early metal's d and 0.7 for a metal's p."}, "notes": ["Our DFT code projects the states on free atoms' orbitals, made orthogonal by Löwdin's method, and our own script averages over energy, so counts and shares are approximate.", "A shell's centre is the mean energy of the middle 80% of its filled states, over all its element's atoms, and its marks are the means around their 10% and 90% points. Its count includes its share of the bonds, so a formally empty shell has one too.", "Energies are from the valence-band top, and states are counted down to −17 eV. A shell may have gaps between its marks, so its centre is a mean and needn't be a level. Weight in a distant band can pull a mark far out, and the centre too.", "The shares of the highest filled and the lowest empty state are means over any states that are degenerate with them. Those within 0.3 eV can differ, since a flatter band nearby can outweigh that state.", "The rest of the states lies in shells that aren't named, such as most elements' outer s, or in no orbital, as between the atoms. Most metals' empty p shells aren't projected on, so their neighbours' counts and shares take in part of that weight.", "These states are calculated without spin–orbit coupling, which would split Rb 4p.", "The remaining notes are on the crystal's structure and ground state.", "The gap of a halide in r²SCAN+rVV10 is typically 25 to 35% too narrow, by our tests."], "values": {"filled_shells": {"Rb 4p": {"electrons_per_atom": 6.0, "centre_eV": -9.16, "lower_mark_eV": -9.2, "upper_mark_eV": -9.1}, "Ge 4s": {"electrons_per_atom": 1.8, "centre_eV": -5.29, "lower_mark_eV": -11.3, "upper_mark_eV": -0.2}, "Ge 4p": {"electrons_per_atom": 1.8, "centre_eV": null, "lower_mark_eV": null, "upper_mark_eV": -0.2}, "Cl 3p": {"electrons_per_atom": 5.5, "centre_eV": -2.13, "lower_mark_eV": -4.1, "upper_mark_eV": -1.0}}, "shares_within_0.3_eV_of_the_valence_band_top_percent": {"Cl 3p": 54, "Ge 4s": 25, "Ge 4p": 19, "the rest": 2}, "shares_within_0.3_eV_of_the_conduction_band_bottom_percent": {"Ge 4p": 65, "Cl 3p": 21, "Ge 4s": 1, "the rest": 13}, "shares_of_the_highest_filled_state_percent": {"Cl 3p": 53, "Ge 4s": 25, "Ge 4p": 20, "the rest": 1}, "shares_of_the_lowest_empty_state_percent": {"Ge 4p": 67, "Cl 3p": 19, "the rest": 13}}, "structure": {"cell": {"a": 5.759, "b": 6.874, "c": 7.743, "beta": 105.28}, "sites": [["Rb", "2e", 0.177, 0.25, 0.2901], ["Ge", "2e", 0.4235, 0.25, 0.8811], ["Cl", "2e", 0.8239, 0.25, 0.8679], ["Cl", "4f", 0.3078, 0.0022, 0.6745]], "relaxed_in": "r²SCAN+rVV10", "starting_structure": "a measured one from the Crystallography Open Database"}, "ground_state": {"method": "r²SCAN+rVV10", "program": "our DFT code", "energy_above_hull_meV_per_atom": 0, "magnetic_order": "none"}, "notes_on_the_results": {"notes": ["Part of Ge 4p lies far down, among the s bands, which pull its lower mark down to −14.5 eV, and can pull its centre too, which comes out at −4.14 eV, so neither is given as a value.", "The highest energy at which Rb 4p holds most of the states is −9.08 eV, and the next band begins 1.75 eV above that."]}, "run_times": {"this_property": ["Our DFT code, r²SCAN+rVV10 single point with density of states (10 atoms, 80 k-points, 640-point k-mesh for the density of states): 26 s on 16 vCPUs (AMD EPYC)."]}}